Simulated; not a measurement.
{"formula": "KYbP2O7·2H2O", "space_group": "P2_1/c", "property": "a calculation that gave no result", "of": {"calculation": "Bader's analysis"}, "method": {"name": "Bader's analysis, for the crystal as relaxed in r²SCAN", "program": "dft"}, "notes": ["The remaining notes are on the crystal's structure and ground state.", "r²SCAN binds trivalent Yb too weakly, by about 0.6 eV for each Yb atom beyond its usual error, and divalent YbCl₂ by 0.4, in our tests against measurement. It also puts Yb's filled 4f levels too high, which narrows the gap of a compound of divalent Yb or closes it.", "Beside the open 4f shell of trivalent Ce, Eu or Yb, the gap in r²SCAN usually opens at the 4f levels, and was 4 to 8 times too narrow in our tests on five oxides.", "With spin–orbit coupling a gap in r²SCAN is usually too narrow, so it needn't be nearer the real one than the gap without.", "r²SCAN can choose the wrong magnetic order, or give one to a crystal that really has none."], "caution": "The crystal's structure or ground state is in some doubt; see the notes after the results.", "structure": {"cell": {"a": 7.69, "b": 10.395, "c": 9.996, "beta": 93.02}, "sites": [["K", "4e", 0.2469, 0.2197, 0.349], ["Yb", "4e", 0.2502, 0.6204, 0.1711], ["H", "4e", 0.0339, 0.1888, 0.0368], ["H", "4e", 0.2137, 0.4956, 0.4549], ["H", "4e", 0.0735, 0.0749, 0.1309], ["H", "4e", 0.3464, -0.1122, 0.9599], ["P", "4e", 0.1043, 0.6052, 0.8336], ["P", "4e", 0.4663, 0.6481, 0.8746], ["O", "4e", 0.002, 0.5101, 0.2144], ["O", "4e", 0.0871, 0.7161, 0.7349], ["O", "4e", 0.0767, 0.6461, 0.9769], ["O", "4e", 0.1218, 0.1229, 0.0572], ["O", "4e", 0.2799, 0.555, 0.4006], ["O", "4e", 0.3042, 0.5531, 0.8308], ["O", "4e", 0.3701, 0.0691, 0.637], ["O", "4e", 0.4368, 0.6907, 0.0171], ["O", "4e", 0.4569, 0.74, 0.2778]], "relaxed_in": "r²SCAN", "starting_structure": "a calculated one from the Materials Project"}, "ground_state": {"method": "r²SCAN", "program": "dft", "energy_above_hull_meV_per_atom": 16, "magnetic_order": "ferromagnetic", "kind_of_order_is_decided_in_this_method": false}, "notes_on_the_results": {"notes": ["The DFT code has no result, since this run didn't finish.", "The remaining notes are on the crystal's structure and ground state.", "The magnetic order is undecided, since the lowest states are too close to rank with confidence.", "The gap depends on the order: in r²SCAN and on the same k-points, another state, with opposed spins and no net moment, has a gap that is 0.07 eV wider.", "The ground state's band edges weren't searched for again with spin–orbit coupling, so its gap with that may be too wide."]}, "run_times": {"this_calculation": ["r²SCAN single point with Bader charges, stopped by an error, 2 runs (68 atoms, 54 k-points, spin-polarised): 6.2 to 6.8 min each on 16 vCPUs.", "r²SCAN single point with Bader charges, stopped by an error (68 atoms, 54 k-points, spin-polarised): 8.2 min on 32 vCPUs (Intel Xeon).", "Together these used 7.9 vCPU-hours."]}}